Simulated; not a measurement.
{"formula": "BeMnPaO5", "space_group": "C2/c", "property": "refractive index and optical absorption", "method": {"name": "r²SCAN+U by independent particles, moved to HSE06's gap, without excitons, local fields, phonons or spin–orbit coupling", "program": "dft", "known_error": "We have no test on magnets, and in our tests on 54 other crystals with direct gaps over 1.2 eV, it missed the refractive index measured below the gap by 3% on average."}, "notes": ["In a magnet one shift for all transitions is crude, and those within an ion's own shell, which colour many such crystals, are missing. If p, d or f levels of Pa form a band edge, spin–orbit coupling mixes them, which can brighten a weak or forbidden transition, though not one that parity forbids, and can shrink the spread between polarisations. r²SCAN+U misplaces the f levels of Pa, so the transitions from or to them are unreliable.", "The onsets share the error of HSE06's gap. In our tests on 44 magnetic insulators of 3d metals, HSE06 missed the measured gap, mostly an edge of absorption, by 0.7 eV on average, and was usually too wide.", "The remaining notes are on the crystal's structure and ground state.", "Few compounds of Pa have been made, so a missing competing phase is likelier than usual.", "In our tests on oxides, the gap in r²SCAN with a U missed measured ones by 0.5 eV on average, and was about as often too wide as too narrow.", "r²SCAN+U can choose the wrong magnetic order, or give one to a crystal that really has none."], "caution": "The crystal's structure or ground state is in some doubt; see the notes after the results.", "structure": {"cell": {"a": 6.473, "b": 8.648, "c": 6.391, "beta": 99.28}, "sites": [["Be", "4e", 0, 0.2738, 0.25], ["Mn", "4a", 0, 0, 0], ["Pa", "4e", 0, 0.619, 0.25], ["O", "4e", 0, 0.8795, 0.25], ["O", "8f", 0.1602, 0.1566, 0.1563], ["O", "8f", 0.1055, 0.3918, 0.4352]], "relaxed_in": "r²SCAN+U (U = 1.7 eV on Mn)", "starting_structure": "a calculated one from the Alexandria database"}, "values": {"refractive_index_at_long_wavelengths": 2.14, "electronic_permittivity": 4.6, "refractive_index_at_589_nm": 2.21, "refractive_index_at_589_nm_by_polarisation": {"at 9° from a": 2.13, "along b": 2.21, "nearly perpendicular to the ab plane": 2.28}, "birefringence_at_long_wavelengths": 0.138, "birefringence_at_589_nm": 0.155, "abbe_number": 25, "onset_of_direct_absorption_at_1_per_μm_eV": 4.0, "onset_above_band_gap_eV": 0.17, "onset_of_direct_absorption_at_10_per_μm_eV": 4.67, "direct_absorption_at_589_nm_per_μm": 0, "efficiency_of_an_ideal_solar_cell_0.5_μm_thick_by_direct_absorption_percent": 0.0}, "ground_state": {"method": "r²SCAN+U", "program": "dft", "energy_above_hull_meV_per_atom": 75, "magnetic_order": "ferromagnetic", "kind_of_order_is_decided_in_this_method": false}, "notes_on_the_results": {"notes": ["Every transition is moved up by 1.47 eV, which makes the least direct gap 3.83 eV, as in HSE06. That is also its band gap.", "The transition across r²SCAN+U's least direct gap, at Γ, is forbidden or nearly so: its Kane energy 2|p|²/m is under 0.01 eV. The first transition at that point whose mean Kane energy is 1 eV or more lies 2.24 eV higher.", "Some polarisation reaches 1 per μm at 3.95 eV, and at 4.10 eV all of them do, a spread of 0.15 eV. The first polarisation lies at 33° from a and the last at 30° from a, 64° apart.", "Up to 11 eV, the mean ε₂, smoothed by 0.1 eV, has a peak of 5.6 at 6.2 eV.", "The remaining notes are on the crystal's structure and ground state.", "The crystal's relaxation moved far from the starting structure.", "The magnetic order is undecided, since the lowest states are too close to rank with confidence.", "The gap depends on the order: in r²SCAN+U and on the same k-points, another state, with opposed spins and no net moment, has a gap that is 0.17 eV wider."]}, "run_times": {"this_property": ["HSE06 single point with band energies (16 atoms, 45 k-points, bands at 5 k-points, spin-polarised): 3.5 min on 16 vCPUs (Intel Xeon).", "r²SCAN+U single point with independent-particle optics, 2 runs (16 atoms, 216 k-points, spin-polarised): 37 s (1 k-point for the optics, 56 empty bands) and 6.6 min (76 empty bands, k·p interpolation between the k-points) on 16 vCPUs (AMD EPYC).", "Together these used 2.9 vCPU-hours."]}}